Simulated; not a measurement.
{"formula": "BN", "space_group": "P6_3/mmc", "property": "point defect", "of": {"defect": "Ni on B's site"}, "method": {"name": "DD-RSH-CAM supercell at one k-point, with the atoms relaxed from where r²SCAN+rVV10 left them after a search in PBEsol, and corrected for its size, with r²SCAN+rVV10's changes of energy in a larger supercell of 200 atoms", "program": "VASP 6.6.1, with our DFT code for the band gap and the permittivities, and pydefect 0.10.1 for the correction", "known_error": "Only four levels of V to Ni in semiconductors were checked, which were 0.5 eV from measured ones on average and up to 1.2; those tests had no larger supercell and no relaxation in the hybrid. This method failed a later check on 3d metals on a host atom's site, though it would have passed without the cases in Ge. It missed 4 of 13 measured levels, and we allowed at most a fifth. With each missed one put at a band edge, it was off by 27% of the gap on average, and a guess of mid-gap by 28%. That leaves out 32 more, which it hadn't settled or hadn't been run for. Of the 8 in hosts other than Ge it missed 1, and was off by 19%, against that guess's 23%."}, "notes": ["Charges from +3 to −3 were calculated, in a supercell of 96 atoms whose images lie 9.9 Å apart. There, at one mean-value k-point, away from Γ, VASP relaxed 32 defect structures with PBEsol, and then, with r²SCAN+rVV10, the best at each charge that the defect held. A relaxation stops, often at its first step in the second functional, once it is predicted to gain under 4 meV more in the first or 8 meV in the second, and that gain is counted. One that runs out of steps may have up to 50 meV left. The size correction (after Kumagai and Oba) uses a static permittivity of 3.2 to 6.3 by axis.", "Only the nearest neighbours are listed, so longer bonds may be left out.", "The remaining notes are on the crystal's structure and ground state.", "The gap in r²SCAN+rVV10 is typically 20 to 30% too narrow, by our tests."], "caution": "Some of these results are doubtful; see the notes after them.", "structure": {"cell": {"a": 2.501, "c": 6.526}, "sites": [["B", "2c", "1/3", "2/3", 0.25], ["N", "2d", "1/3", "2/3", 0.75]], "relaxed_in": "r²SCAN+rVV10", "starting_structure": "a measured one from the Crystallography Open Database"}, "values": {"host_band_gap_eV": 6.74, "stable_charges": null, "transition_levels": [{"charges": "+2/0", "above_valence_band_eV": null, "below_conduction_band_eV": null}, {"charges": "0/-1", "above_valence_band_eV": 2.75, "below_conduction_band_eV": 3.99}, {"charges": "-1/-2", "above_valence_band_eV": 6.61, "below_conduction_band_eV": 0.12}], "capture_of_a_carrier": {"charge_before": 0, "captures": "electron", "zero_phonon_line_eV": 3.99, "relaxation_energy_eV": 0.52, "mean_phonon_energy_meV": 125, "huang_rhys_factor": null, "classical_barrier_to_nonradiative_capture_eV": 5.79, "emission_peak_if_radiative_eV": 3.47, "emission_width_at_300_K_eV": 0.6}}, "ground_state": {"method": "r²SCAN+rVV10", "program": "our DFT code", "energy_above_hull_meV_per_atom": 0, "magnetic_order": "none"}, "notes_on_the_results": {"notes": ["VASP then relaxed the perfect cell and six of the defect's structures in DD-RSH-CAM, on the same lattice but without dispersion forces. The perfect cell's atoms hardly moved. The valence-band top is the perfect cell's highest level, moved by r²SCAN's step from its k-point to the true top, and the gap of 6.7 eV is DD-RSH-CAM's by our DFT code. DD-RSH-CAM's share of exact exchange falls from 100% at short range to 26% at long range, which is the inverse of the crystal's electronic permittivity, and is half way between at 0.3 Å.", "At a charge of +1 it was run only without spin, between two states that have spin. So a lower state there may have been missed, and the level that skips it isn't settled.", "With r²SCAN+rVV10, VASP also relaxed the states that are stable or nearly so in a larger supercell, of 200 atoms whose images lie 12.5 Å apart, and corrected them likewise. That changed their energies by −0.01 eV at +1, +0.02 eV at 0, +0.06 eV at −1 and +0.01 eV at −2. DD-RSH-CAM wasn't run in that cell, and its energies at those charges are given the same changes.", "As the Fermi level rises through the gap, the defect's charge seems to go from +2 to 0, then −1, then −2. (+2/0) isn't settled, and came out 0.75 eV above the valence-band top and 5.99 eV below the conduction-band bottom. It takes more than one electron at once (negative U), and there the charge +1 lies 1.03 eV higher. (0/−1) lies 2.75 eV above the valence-band top and 3.99 eV below the conduction-band bottom. (−1/−2) lies 6.61 eV above the valence-band top and 0.12 eV below the conduction-band bottom.", "Counting from the valence-band top, the study from r²SCAN+rVV10's energies, in HSE06's gap of 5.5 eV, has (+1/0) at 1.03 eV; (0/−1) at 2.71 eV; (−1/−2) at 5.22 eV. That puts (+1/0) 4.49 eV, (0/−1) 2.80 eV and (−1/−2) 0.30 eV below HSE06's conduction-band bottom.", "At a charge of −1, with two unpaired electrons and 91% of the atoms' spin on one Ni, it has 3 N at 1.85 Å, where B had 3 N at 1.44 Å, and lies 1.1 Å off the site. At a charge of −2, with one unpaired electron and 78% of the atoms' spin on one Ni, it has 4 N at 1.90 to 2.25 Å and 1 B at 2.22 Å, where B had 3 N at 1.44 Å, and lies 1.1 Å off the site. At a charge of 0, with three unpaired electrons and 76% of the atoms' spin on one Ni, it has 4 N at 1.79 to 2.09 Å, where B had 3 N at 1.44 Å, and lies 1.0 Å off the site. At a charge of +2, with five unpaired electrons and 42% of the atoms' spin on one Ni, it has 4 N at 1.92 to 2.06 Å, where B had 3 N at 1.44 Å, and lies 1.2 Å off the site.", "The defect's own relaxation in DD-RSH-CAM gained 0.36 eV at +2, 0.07 eV at +1, 0.07 eV at 0, 0.13 eV at −1, 0.52 eV at −2 and 0.05 eV at −3.", "At a charge of 0 the defect can capture an electron from the conduction-band bottom, which frees 3.99 eV. The atoms then move, by 2.4 amu^½ Å in mass-weighted distance, and give 0.52 eV to phonons, so the emission peaks at 3.47 eV. Of that relaxation, 0.13 eV is the correction for the cell's size, mostly for the ions' polarisation beyond it. The motion and its forces are only those within the cell. By the forces that set off that motion, the phonons' mean energy is 125 meV, and so the Huang–Rhys factor is 4.2. That makes the band 0.60 eV wide at half its height in the cold, and 0.60 eV at 300 K. The two states' parabolas cross 5.8 eV up, which is the classical barrier to capture without light. Any error in DD-RSH-CAM's gap passes into these energies. Stiff modes rule the phonons' mean energy, and far softer ones the atoms' motion, so that Huang–Rhys factor can't be trusted. This isn't the light of a transition within Ni's own d or f shells, which wasn't calculated. This hybrid's light wasn't checked against measurement.", "At a charge of −1 and −2 at least one starting structure didn't settle, or rearranged the whole cell, and is left out. Where Ni has a partly filled d or f shell, its levels are less sure, since its starting structures and spins come from semilocal functionals, and a hybrid too can misplace such a shell. That near the conduction-band bottom, and at so high a charge, (−1/−2) may not lie in the gap at all, given the error of the correction for the cell's size.", "In r²SCAN another spin lay about as low at a charge of +1 and 0. The hybrid may not have been run with that spin, so such a charge may be more stable than it seems here.", "The functionals r²SCAN+rVV10 and HSE06 agree that this defect can turn positive (a donor level) or negative (an acceptor level), and that it is stable at a charge of +1, 0, −1 and −2. A level counts here however deep it is, and needn't dope the crystal. The defect has no settled list of charges in DD-RSH-CAM. Of the levels that can be compared, (0/−1) differs most: r²SCAN+rVV10, HSE06 and DD-RSH-CAM put it 49%, 44% and 41% of the way up their gaps, and differ by 8% of the gap. Levels that aren't settled in DD-RSH-CAM are left out of this comparison, and the functionals may differ more on those. These results aren't independent: each hybrid starts from r²SCAN+rVV10's structures and spins and tries no other charge, and r²SCAN+rVV10 takes HSE06's band edges.", "Across a series of dopants on B's site in this crystal, r²SCAN+rVV10, HSE06 and DD-RSH-CAM mostly agree on the trend of the levels that all three give as values. Among 12 dopants, 66 pairs of those levels have the same charges and lie at least 5% of the gap apart in some functional, and all three put 54 of these pairs in the same order. That leaves out any level that one of them doesn't settle, on which they may agree less. On whether a dopant can turn positive, negative, both or neither anywhere in the gap, they agree for 9 of the 9 whose stable charges all three give."]}, "run_times": {"this_property": ["Our DFT code, r²SCAN DFPT permittivity and Born charges with their ground state (4 atoms, 324 k-points, further k-points of its own for the field's response): 16 s on 4 vCPUs (Intel Xeon).", "Our DFT code, RPA@r²SCAN dielectric matrix at one q-point with its ground state (4 atoms, 18 k-points, 317 empty bands, 150 eV screening cutoff): 2 s on 4 vCPUs (AMD EPYC).", "Our DFT code, DD-RSH-CAM single point (4 atoms, 192 k-points): 3 s on 16 vCPUs (AMD EPYC).", "Our DFT code, DD-RSH-CAM's screened stand-in single point with band energies (4 atoms, 192 k-points, bands at 6 k-points): 11 s on 16 vCPUs (AMD EPYC).", "Our DFT code, r²SCAN single point, 2 runs (4 atoms): 3 s (324 k-points) and 7 s (1,350 k-points) on 4 vCPUs.", "Our DFT code, r²SCAN single point with band energies, 4 runs (4 atoms): from 2 s (720 k-points, bands at 4 k-points) to 4 s (324 k-points, bands at 140 k-points) on 4 vCPUs, summing to 12 s.", "Our DFT code, HSE06 single point with band energies (4 atoms, 192 k-points, bands at 6 k-points): 12 s on 16 vCPUs (AMD EPYC).", "Our DFT code, r²SCAN DFPT Γ-point phonons, permittivity and Born charges with their ground state (4 atoms, 324 k-points, further k-points of its own for the field's response): 8 s on 4 vCPUs (Intel Xeon 6975P-C).", "pydefect, finite-size charge corrections, 46 runs: 2 to 3 s each on 4 vCPUs, summing to 1.8 min.", "Its runs, timed or not, include those on the perfect crystal, and the semilocal search for the defect's structures."]}}